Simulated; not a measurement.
{"material": "amorphous Hf₀.₈Al₀.₂O₁.₉ on monolayer WSe₂", "family": "amorphous insulators on monolayer channels", "design": {"channel": "WSe2", "host": "Hf", "guest": "Al", "share": 0.2, "nitrogen": 0}, "what": "one periodic stack of amorphous Hf₀.₈Al₀.₂O₁.₉ and monolayer WSe₂, with two interfaces", "formula": "Al8Hf32W12H8O80Se24", "method": "A stack is periodic, with one perfect trigonal prismatic sheet of 12 formula units between the two faces of a film of the insulator. The film was melted and quenched alone by the learned potential PET-MAD, with every mass set to 25 u, and four hydrogens on each face, which extra anions balance (two H₂O in an oxide). Restraints kept it within 21 Å, the anions apart, and each hydrogen on an anion near its face. That potential, with D3's dispersion, laid the sheet on the film and set the stack's height. Then r²SCAN+rVV10 relaxed its atoms for up to about eight steps at Γ, and r²SCAN at one other k-point lined up the sheet and the film's middle by the potentials at their atoms. The insulator's edges are medians over 6 cells of the glass alone, which PET-MAD quenched and r²SCAN relaxed. They are from PBE0 with 1/ε∞ of exact exchange, in one snapshot of PET-MAD's zero-point and 300 K vibrations. The sheet is cut from the 2H crystal, as r²SCAN+rVV10 relaxes that. Its edges are the free sheet's in HSE06, each moved as spin–orbit coupling moves r²SCAN's. The code is our DFT code, but for the crystal, the spin–orbit shifts and the glass's ε∞, which are VASP's.", "check_against_measurements": {"summary": "This method failed its check, against 20 barriers for holes by photoemission on MoS₂ and WS₂ of one or more layers. A change of insulator was 1.31 eV off (root mean square), where 0.5 was allowed and predicting no change gives 1.28. The values were 1.0 eV off, and the worst, one each of TiO₂ and ZnO, 2.5 eV. Three changes of channel on silica were 0.95 eV off, against 0.57. Six conduction edges by internal photoemission were from 0.4 eV too low to 1.4 eV too high. These figures are from before hydrogen was tethered to the anions in the melt. The channel's gap, which the barrier for electrons subtracts, is unchecked, as are the density, the permittivity and the bonds.", "properties": {}}, "caveats": ["The barriers rest on the dipoles of the film's faces, which the potential and the assumed amount of hydrogen set, and the standard errors leave that out. The potential feels no long-range field, and nothing keeps a film unpolarised. So a stack's barriers are for the film's middle, between faces whose own can differ by 2 eV. An insulator that is grown on a sheet may meet it quite differently, and its screening of the sheet's gap isn't included.", "A stack has a gap if r²SCAN gives it over 0.3 eV at its one k-point. The others are averaged in, and the mean is unsound if they are the majority.", "By our own rule, a cell is partly crystallised if its cations' strongest Bragg peak is over half a perfect crystal's. Glassy ones have 0.15 to 0.4 of it, and some lie between.", "The hybrid's gaps of these glasses can miss those of real films by about 2 eV either way. Silica's is 9.9 eV against a measured 8.9 (Afanas'ev and Stesmans, 2000).", "The quick quench leaves defects in some films, such as molecules of water, or silicon with under four anions."], "this_stack": {"electron_barrier_ev": 1.664, "hole_barrier_ev": 2.963, "r2scan_gap_at_one_k_point_ev": 2.271}, "mean_of_all_stacks": {"electron_barrier_ev": 1.504, "hole_barrier_ev": 3.123, "percent_with_a_gap": 100.0}, "partly_crystallised": false, "strongest_bragg_peak_of_the_cations": 0.282, "closest_pair_across_without_hydrogen": {"atoms": "Se–O", "angstrom": 2.87}, "hydrogens_on_no_anion": 0, "oxygens_with_two_or_more_hydrogens": 1, "quench_ps": 14.1, "structure_from_learned_potential": {"lattice_angstrom": [[11.424, 0.0, 0.0], [-5.712, 9.894, 0.0], [0.0, 0.0, 23.006]], "sites_fractional": [["W", 0.155, 0.6484, 0.078], ["Se", 0.8214, 0.3156, 0.0062], ["Se", 0.8222, 0.3163, 0.1502], ["W", 0.3219, 0.9823, 0.0775], ["Se", 0.9884, 0.6484, 0.0058], ["Se", 0.9885, 0.6494, 0.1501], ["W", 0.1555, 0.1498, 0.077], ["Se", 0.8214, 0.8161, 0.0052], ["Se", 0.822, 0.8156, 0.1505], ["W", 0.3218, 0.4833, 0.0768], ["Se", 0.9883, 0.149, 0.0053], ["Se", 0.9902, 0.15, 0.1498], ["W", 0.4885, 0.8158, 0.0784], ["Se", 0.1543, 0.4824, 0.005], ["Se", 0.1559, 0.4824, 0.1496], ["W", 0.4885, 0.3167, 0.0778], ["Se", 0.1551, 0.9822, 0.0051], ["Se", 0.1541, 0.9811, 0.1484], ["W", 0.6556, 0.6499, 0.078], ["Se", 0.3223, 0.3161, 0.0048], ["Se", 0.3219, 0.3178, 0.1487], ["W", 0.8227, 0.9823, 0.0783], ["Se", 0.4899, 0.6507, 0.0056], ["Se", 0.4876, 0.6485, 0.1501], ["W", 0.6552, 0.1496, 0.0785], ["Se", 0.3213, 0.8147, 0.0062], ["Se", 0.3212, 0.8155, 0.1502], ["W", 0.8214, 0.4827, 0.0783], ["Se", 0.4891, 0.1496, 0.0059], ["Se", 0.4872, 0.1493, 0.15], ["W", 0.9869, 0.8151, 0.0772], ["Se", 0.6553, 0.4831, 0.0059], ["Se", 0.6548, 0.4828, 0.1502], ["W", 0.9889, 0.316, 0.0777], ["Se", 0.6567, 0.9832, 0.0071], ["Se", 0.6553, 0.9827, 0.1507], ["O", 0.6394, 0.3245, 0.4273], ["O", 0.298, 0.9664, 0.3496], ["Hf", 0.6556, 0.042, 0.5617], ["O", 0.5994, 0.6804, 0.3824], ["O", 0.665, 0.1531, 0.7381], ["Al", 0.0244, 0.011, 0.4105], ["O", 0.6424, 0.7424, 0.7301], ["Hf", 0.3053, 0.6775, 0.6752], ["Hf", 0.3098, 0.3056, 0.4825], ["O", 0.9183, 0.8697, 0.6693], ["O", 0.1192, 0.5803, 0.7081], ["Hf", 0.6528, 0.5649, 0.4558], ["O", 0.5237, 0.0624, 0.4277], ["O", 0.0164, 0.3391, 0.2835], ["Hf", 0.8371, 0.8081, 0.5413], ["O", 0.9465, 0.1321, 0.4075], ["Hf", 0.1916, 0.8031, 0.4057], ["O", 0.6029, 0.5614, 0.8404], ["O", 0.236, 0.0109, 0.606], ["O", 0.5771, 0.9278, 0.7976], ["O", 0.9541, 0.3049, 0.6761], ["O", 0.5453, 0.3611, 0.6304], ["O", 0.5847, 0.1418, 0.6159], ["Hf", 0.3986, 0.9936, 0.6347], ["O", 0.7033, 0.9608, 0.6306], ["O", 0.083, 0.8937, 0.4287], ["Hf", 0.7173, 0.865, 0.4151], ["Hf", 0.1814, 0.2506, 0.7509], ["Al", 0.2774, 0.0186, 0.7585], ["O", 0.5348, 0.1679, 0.3171], ["O", 0.2781, 0.1562, 0.2518], ["O", 0.2338, 0.7883, 0.6215], ["O", 0.3645, 0.1987, 0.418], ["O", 0.8134, 0.4731, 0.2767], ["O", 0.0494, 0.2844, 0.7913], ["Hf", 0.9702, 0.4776, 0.6406], ["O", 0.89, 0.4515, 0.7727], ["O", 0.1592, 0.8614, 0.7256], ["O", 0.3782, 0.1729, 0.5204], ["O", 0.1119, 0.1841, 0.6728], ["O", 0.3764, 0.6863, 0.7582], ["O", 0.8685, 0.6773, 0.7775], ["Al", 0.5486, 0.4951, 0.5909], ["O", 0.115, 0.4869, 0.3754], ["O", 0.4944, 0.3826, 0.3261], ["Hf", 0.3474, 0.1657, 0.3315], ["O", 0.4558, 0.8974, 0.561], ["O", 0.1346, 0.6472, 0.4685], ["Hf", 0.1877, 0.9923, 0.5185], ["O", 0.7496, 0.5665, 0.3794], ["O", 0.9061, 0.0758, 0.2934], ["O", 0.4846, 0.9588, 0.8923], ["Hf", 0.0717, 0.8473, 0.6454], ["O", 0.7334, 0.0377, 0.48], ["Hf", 0.7484, 0.2151, 0.4346], ["O", 0.8382, 0.0661, 0.7288], ["O", 0.9397, 0.0106, 0.5725], ["O", 0.8629, 0.182, 0.5745], ["Hf", 0.2679, 0.7359, 0.5381], ["O", 0.4544, 0.882, 0.6836], ["Hf", 0.5799, 0.1063, 0.819], ["Hf", 0.3712, 0.8003, 0.8273], ["O", 0.1287, 0.117, 0.4798], ["Hf", 0.8841, 0.2697, 0.7601], ["O", 0.3579, 0.4195, 0.7558], ["O", 0.199, 0.3511, 0.4226], ["O", 0.6451, 0.4902, 0.7291], ["O", 0.8078, 0.472, 0.8866], ["O", 0.2083, 0.1108, 0.7839], ["O", 0.4552, 0.4566, 0.4337], ["Hf", 0.0347, 0.655, 0.7639], ["Hf", 0.9826, 0.5034, 0.313], ["O", 0.1717, 0.7096, 0.8257], ["O", 0.143, 0.1273, 0.3521], ["O", 0.4276, 0.6611, 0.8607], ["O", 0.3414, 0.5167, 0.3219], ["O", 0.8783, 0.8651, 0.3702], ["O", 0.0156, 0.6763, 0.3644], ["O", 0.6595, 0.9703, 0.361], ["Hf", 0.0809, 0.2643, 0.3527], ["O", 0.3105, 0.5946, 0.5097], ["O", 0.4042, 0.1122, 0.7032], ["O", 0.8539, 0.6949, 0.4726], ["O", 0.7788, 0.2142, 0.8471], ["O", 0.8894, 0.9412, 0.4714], ["Hf", 0.4898, 0.9826, 0.3521], ["Hf", 0.9223, 0.1105, 0.6462], ["O", 0.8843, 0.464, 0.5646], ["Hf", 0.6903, 0.3459, 0.5768], ["Al", 0.2751, 0.4841, 0.574], ["O", 0.6462, 0.2036, 0.5131], ["O", 0.0227, 0.824, 0.5575], ["O", 0.3915, 0.4269, 0.5555], ["Hf", 0.6742, 0.3816, 0.338], ["O", 0.1604, 0.6226, 0.2784], ["O", 0.698, 0.6552, 0.6106], ["O", 0.9323, 0.3141, 0.4718], ["Al", 0.4699, 0.514, 0.3591], ["Hf", 0.7222, 0.4937, 0.8154], ["O", 0.8239, 0.3278, 0.3626], ["O", 0.9447, 0.6472, 0.6691], ["O", 0.2765, 0.8935, 0.4873], ["Hf", 0.1261, 0.4641, 0.4645], ["Hf", 0.592, 0.2928, 0.7061], ["O", 0.6579, 0.7343, 0.4931], ["Hf", 0.6435, 0.9246, 0.7172], ["Hf", 0.7742, 0.6818, 0.6958], ["Al", 0.9046, 0.7272, 0.3969], ["O", 0.3747, 0.9803, 0.8048], ["Hf", 0.4905, 0.5935, 0.7849], ["Al", 0.4905, 0.1867, 0.4619], ["O", 0.7651, 0.3706, 0.6614], ["O", 0.1568, 0.5472, 0.5952], ["O", 0.3473, 0.7721, 0.3678], ["Al", 0.2647, 0.6114, 0.3305], ["Hf", 0.9545, 0.1423, 0.5053], ["O", 0.5864, 0.2882, 0.7999], ["O", 0.1454, 0.3331, 0.5303], ["O", 0.3798, 0.5784, 0.6354], ["O", 0.6321, 0.4626, 0.5298], ["H", 0.9102, 0.9948, 0.3032], ["H", 0.1842, 0.1227, 0.2442], ["H", 0.9644, 0.2758, 0.2533], ["H", 0.8188, 0.0544, 0.3101], ["H", 0.8657, 0.5287, 0.9171], ["H", 0.5469, 0.9496, 0.9177], ["H", 0.463, 0.6543, 0.8979], ["H", 0.81, 0.2964, 0.8702]]}, "structure_after_r2scan": {"lattice_angstrom": [[11.424, 0.0, 0.0], [-5.712, 9.894, 0.0], [0.0, 0.0, 23.006]], "sites_fractional": [["W", 0.1561, 0.6461, 0.0791], ["Se", 0.8226, 0.3128, 0.0069], ["Se", 0.8234, 0.3135, 0.1519], ["W", 0.3233, 0.9798, 0.0785], ["Se", 0.9893, 0.6458, 0.0064], ["Se", 0.9896, 0.6468, 0.1516], ["W", 0.1577, 0.1475, 0.0781], ["Se", 0.8226, 0.8135, 0.006], ["Se", 0.8238, 0.8131, 0.1519], ["W", 0.3226, 0.4806, 0.0776], ["Se", 0.9897, 0.1467, 0.0061], ["Se", 0.9919, 0.1474, 0.1512], ["W", 0.489, 0.8135, 0.0792], ["Se", 0.1551, 0.48, 0.0055], ["Se", 0.1576, 0.4805, 0.1513], ["W", 0.4896, 0.3141, 0.0788], ["Se", 0.1566, 0.9797, 0.0056], ["Se", 0.1551, 0.9781, 0.1499], ["W", 0.657, 0.6471, 0.0791], ["Se", 0.3237, 0.3139, 0.0052], ["Se", 0.3235, 0.3165, 0.1502], ["W", 0.8242, 0.9799, 0.0794], ["Se", 0.4912, 0.6483, 0.0064], ["Se", 0.4887, 0.646, 0.1513], ["W", 0.6559, 0.1472, 0.0795], ["Se", 0.3218, 0.8118, 0.0064], ["Se", 0.3224, 0.8134, 0.1519], ["W", 0.8223, 0.4798, 0.0794], ["Se", 0.4902, 0.1477, 0.0062], ["Se", 0.4884, 0.1469, 0.1517], ["W", 0.9886, 0.8125, 0.0782], ["Se", 0.6562, 0.4806, 0.0065], ["Se", 0.6558, 0.48, 0.152], ["W", 0.9903, 0.3137, 0.0788], ["Se", 0.6579, 0.9809, 0.0078], ["Se", 0.6564, 0.9801, 0.1519], ["O", 0.6403, 0.3116, 0.4244], ["O", 0.2962, 0.9697, 0.3502], ["Hf", 0.6558, 0.0411, 0.5618], ["O", 0.6008, 0.6924, 0.3858], ["O", 0.6657, 0.1462, 0.7363], ["Al", 0.0257, 0.0132, 0.4116], ["O", 0.6415, 0.7418, 0.7297], ["Hf", 0.3047, 0.678, 0.6749], ["Hf", 0.3118, 0.3081, 0.4801], ["O", 0.9128, 0.864, 0.6638], ["O", 0.1186, 0.5822, 0.7068], ["Hf", 0.6481, 0.5805, 0.4587], ["O", 0.5125, 0.0529, 0.4286], ["O", 0.0208, 0.3433, 0.2827], ["Hf", 0.8399, 0.8165, 0.5453], ["O", 0.942, 0.1282, 0.4079], ["Hf", 0.189, 0.804, 0.4059], ["O", 0.6013, 0.5583, 0.8372], ["O", 0.2354, 0.0099, 0.6057], ["O", 0.5748, 0.9241, 0.7966], ["O", 0.9584, 0.3071, 0.677], ["O", 0.5458, 0.3548, 0.6277], ["O", 0.5856, 0.1409, 0.616], ["Hf", 0.3983, 0.9933, 0.6329], ["O", 0.7065, 0.9598, 0.6299], ["O", 0.0842, 0.8968, 0.4298], ["Hf", 0.7242, 0.8796, 0.4183], ["Hf", 0.1849, 0.2529, 0.7509], ["Al", 0.2775, 0.0186, 0.7577], ["O", 0.5334, 0.1696, 0.318], ["O", 0.2731, 0.1554, 0.253], ["O", 0.2323, 0.7876, 0.6209], ["O", 0.3665, 0.2019, 0.4185], ["O", 0.8131, 0.4805, 0.2787], ["O", 0.0523, 0.2847, 0.7916], ["Hf", 0.9696, 0.4771, 0.6398], ["O", 0.8895, 0.4494, 0.7705], ["O", 0.1557, 0.8624, 0.7253], ["O", 0.3797, 0.1728, 0.5204], ["O", 0.1142, 0.1848, 0.6732], ["O", 0.3725, 0.687, 0.7583], ["O", 0.8656, 0.675, 0.776], ["Al", 0.5475, 0.4885, 0.5898], ["O", 0.1159, 0.4894, 0.3756], ["O", 0.4943, 0.3859, 0.3262], ["Hf", 0.3474, 0.1695, 0.3316], ["O", 0.4557, 0.8965, 0.5607], ["O", 0.1327, 0.6478, 0.4685], ["Hf", 0.1891, 0.9951, 0.5181], ["O", 0.7406, 0.5663, 0.3834], ["O", 0.9032, 0.0793, 0.2942], ["O", 0.4863, 0.9596, 0.8916], ["Hf", 0.0708, 0.8446, 0.6441], ["O", 0.7337, 0.0341, 0.4816], ["Hf", 0.7442, 0.2024, 0.4288], ["O", 0.8405, 0.0655, 0.7288], ["O", 0.9473, 0.0196, 0.5733], ["O", 0.862, 0.1853, 0.5751], ["Hf", 0.2676, 0.7353, 0.5375], ["O", 0.4543, 0.8817, 0.6826], ["Hf", 0.5792, 0.1028, 0.8179], ["Hf", 0.3679, 0.7989, 0.8278], ["O", 0.1305, 0.1207, 0.4794], ["Hf", 0.8865, 0.2678, 0.7607], ["O", 0.3594, 0.424, 0.7548], ["O", 0.1948, 0.3508, 0.423], ["O", 0.6497, 0.4847, 0.725], ["O", 0.8049, 0.4686, 0.8839], ["O", 0.2127, 0.1141, 0.7841], ["O", 0.4546, 0.4604, 0.4318], ["Hf", 0.0326, 0.654, 0.7631], ["Hf", 0.9816, 0.5055, 0.3131], ["O", 0.1686, 0.7084, 0.8249], ["O", 0.1431, 0.1315, 0.3536], ["O", 0.4279, 0.663, 0.8613], ["O", 0.3478, 0.526, 0.3217], ["O", 0.8782, 0.8677, 0.3725], ["O", 0.0103, 0.6753, 0.3668], ["O", 0.6717, 0.0001, 0.3668], ["Hf", 0.0761, 0.2638, 0.3532], ["O", 0.3096, 0.5947, 0.5086], ["O", 0.4037, 0.1091, 0.7023], ["O", 0.8494, 0.7005, 0.4746], ["O", 0.7783, 0.212, 0.846], ["O", 0.8939, 0.9455, 0.4739], ["Hf", 0.4848, 0.9835, 0.3513], ["Hf", 0.9252, 0.1149, 0.6468], ["O", 0.8874, 0.4686, 0.5626], ["Hf", 0.6942, 0.346, 0.5727], ["Al", 0.2754, 0.4853, 0.573], ["O", 0.6474, 0.1991, 0.5117], ["O", 0.0227, 0.8273, 0.5566], ["O", 0.392, 0.4284, 0.554], ["Hf", 0.6734, 0.3837, 0.3393], ["O", 0.1599, 0.6268, 0.2793], ["O", 0.6944, 0.6483, 0.6099], ["O", 0.9283, 0.3097, 0.4691], ["Al", 0.4767, 0.5235, 0.3582], ["Hf", 0.7188, 0.4888, 0.8127], ["O", 0.8282, 0.3288, 0.3606], ["O", 0.9438, 0.6454, 0.6683], ["O", 0.2744, 0.8927, 0.4877], ["Hf", 0.1204, 0.464, 0.4647], ["Hf", 0.5945, 0.2864, 0.7025], ["O", 0.6593, 0.7493, 0.4969], ["Hf", 0.6446, 0.9273, 0.7164], ["Hf", 0.7711, 0.6788, 0.6952], ["Al", 0.8994, 0.7261, 0.3988], ["O", 0.3741, 0.9785, 0.8037], ["Hf", 0.4892, 0.5976, 0.7851], ["Al", 0.4912, 0.1844, 0.4618], ["O", 0.7674, 0.3654, 0.6577], ["O", 0.1566, 0.5479, 0.5938], ["O", 0.3458, 0.7748, 0.368], ["Al", 0.2648, 0.6139, 0.3306], ["Hf", 0.9578, 0.1482, 0.5058], ["O", 0.5863, 0.2836, 0.7964], ["O", 0.1436, 0.335, 0.5307], ["O", 0.3775, 0.5781, 0.6352], ["O", 0.6291, 0.4599, 0.5268], ["H", 0.9067, 0.9973, 0.3024], ["H", 0.1797, 0.1196, 0.2431], ["H", 0.966, 0.2781, 0.2535], ["H", 0.8167, 0.0589, 0.3118], ["H", 0.8548, 0.5191, 0.9173], ["H", 0.5499, 0.9489, 0.9157], ["H", 0.464, 0.6561, 0.8983], ["H", 0.809, 0.293, 0.8698]]}, "definitions": "The barrier for holes is the channel's valence edge less the insulator's, and that for electrons is the insulator's conduction edge less the channel's. By our own rule, the glass's valence edge passes over one filled level for every 20 anions, which in oxides usually puts it 0.2 to 0.7 eV under the highest, and with nitrogen can put it further. Its conduction edge passes over up to as many empty levels that are spread over fewer than ten atoms.", "run_times": ["r²SCAN and HSE06 on the channel in our DFT code, 2 runs (3 to 12 atoms): 24 to 45 s each on 16 vCPUs (AMD EPYC, Intel Xeon).", "melt, quench and vibrations of the glass with PET-MAD, 6 runs (116 atoms): 1,861 to 2,797 s each on 4 vCPUs (AMD EPYC).", "r²SCAN relaxation of the glass in our DFT code, 6 runs (116 atoms): 190 to 754 s each on 16 vCPUs (AMD EPYC, Intel Xeon).", "levels of the glass in our DFT code, once with HSE06 and twice with dielectric-dependent PBE0, 6 runs (116 atoms): 586 to 992 s each on 16 vCPUs (AMD EPYC, Intel Xeon).", "melt and quench of the film with PET-MAD, 16 runs (128 atoms): 2,129 to 2,770 s each on 4 vCPUs (AMD EPYC).", "relaxation of the sheet on the film with PET-MAD and D3, 16 runs (164 atoms): 267 to 908 s each on 4 vCPUs (AMD EPYC, Intel Xeon).", "r²SCAN+rVV10 relaxation of the stack in our DFT code, 16 runs (164 atoms): 98 to 241 s each on 16 vCPUs (AMD EPYC, Intel Xeon)."]}